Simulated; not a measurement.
{"material": "amorphous SiO₂/largely crystalline HfO₂ with an oxide layer of 50% Dy and 50% Sn", "family": "dipole layers between amorphous silica and largely crystalline hafnia", "design": {"dopant": "Sn", "codopant": "Dy", "share": 50}, "added_cations_1e14_per_cm2": {"Dy": 3.63, "Sn": 3.63}, "method": "Learned potentials made this structure. NEP89 quenched the two films, and PET-MAD relaxed them, and then, with every mass set to 25 u, melted the middle of the stack at 5000 K, held it at 3200 K for 4.5 ps, cooled it to 1400 K in 9 ps and then to 100 K, and relaxed it. r²SCAN in our DFT code at 500 eV (PAW, Γ point, dipole correction) then relaxed it for up to 12 steps, towards 0.12 eV/Å. Atoms tagged 0 stayed where the potentials put them, and those tagged 2 moved as one body. The undoped stacks' and crystalline oxides' values were calculated beforehand in our DFT code, with the same PAW files. A threshold shift is the vacuum step of a blank, which is the same stack with a layer of HfO₂, less this stack's. The learned potential is poor for open 4f shells, so it melted Y in place of Dy, and only the DFT relaxation tells the two apart. There Dy is trivalent, with its 4f electrons held in the core, so their levels are left out of the gap.", "check_against_measurements": "This method missed its check: for six elements, differences between mean shifts were 0.32 V off, where 0.25 was allowed and predicting no change gives 0.44. That supports a large change's direction, and not its size. The other quantities are unchecked. Measured with Dy alone, in other stacks: about −0.25 V from a 1 nm cap, of which an unknown share reached the interface (Van Elshocht et al., Journal of Vacuum Science and Technology B 27, 209, 2009). No measured shift was compared for Sn.", "limits": "There is no silicon channel, gate metal or fixed charge, and the layer was put at the interface by hand. The potentials have no explicit long-range electrostatics. PET-MAD's energies favour large dipoles more than r²SCAN's do, so it probably exaggerates differences between layers. The slab's free faces can set its gap. The melt's height is fixed by an assumed volume for each oxide, which the added thickness mostly repeats.", "note": "This is one small glass. Its step scatters from glass to glass by 0.6 to 1.2 V, depending on the layer, so only the mean of many is a prediction. A state's shares are as our DFT code divides it among the atoms, and another division would give other shares.", "caution": "Some of these results are doubtful; see the notes after them.", "zero_of_the_shifts": "The blank only adds HfO₂ to HfO₂, which should shift nothing, yet its vacuum step lies 0.26 ± 0.05 V from that of the stack with no layer, for an unknown cause. So the zero of these shifts is unsure by about that much, and those from the blank were mostly more negative than the measured ones. This layer's mean shift is negative from the blank and positive from the stack with no layer, so the calculation doesn't show which way it moves a threshold.", "threshold_shift_of_all_cells_V": {"mean": -0.231, "standard_error": 0.069, "cells": 121, "mean_from_the_stack_with_no_layer": 0.03}, "r2SCAN": {"vacuum_step_hafnia_less_silica_eV": -0.851, "slab_gap_eV": 3.087, "highest_filled_state_shares": {"O": 0.93, "Si": 0.0, "Hf": 0.05, "Dy": 0.01, "Sn": 0.0}, "lowest_empty_state_shares": {"O": 0.61, "Si": 0.04, "Hf": 0.02, "Dy": 0.03, "Sn": 0.3}, "threshold_shift_V": -1.01, "largest_force_left_eV_per_angstrom": 0.103, "dopants": {"Dy": {"effective_coordination_number": 5.32, "oxygen_bond_angstrom": 2.289, "share_of_its_oxygens_on_Si": 0.33, "share_of_its_oxygens_on_Hf": 0.52}, "Sn": {"effective_coordination_number": 4.7, "oxygen_bond_angstrom": 2.04, "share_of_its_oxygens_on_Si": 0.47, "share_of_its_oxygens_on_Hf": 0.35}}, "Si_O_Si_bridges": 42, "oxygens_on_one_Si": 12, "O_O_bonds": 0}, "structure_from_the_learned_potentials": {"cell_angstrom": [10.5, 10.5, 29.0], "elements": "O O O O Si O Si O O O O O Si O O Si Si Si O Si Si O O O Si O Si O O Si O O O Si O O O O O Si Si O O Si O O O O O Si Si O O O O O O Si Si O Si O O O Si Si O O Si O O Si O Hf Hf O O O O O O O O O O O O Hf O O Hf Hf O O O Hf Hf O O Hf O Hf Hf O Hf Hf Hf Hf O O Hf O Hf O O O O O O O O O O Hf O O O O Hf Hf Hf Hf O O O O Hf O Hf O O Hf O O Dy Sn O O Dy O Dy O O O O O O O O Sn O Dy Sn O O Sn", "tags": "0100111100100001010001101111000100100000111011001000101111110001101011012121122222111221122212221112111211211122221211112111212221121222222121111111111111111111111111", "positions_angstrom": [[7.958, 3.794, 7.512], [6.181, 8.517, 9.877], [5.118, 6.359, 5.212], [9.864, 5.05, 5.961], [2.868, 9.636, 9.484], [1.208, 2.944, 9.904], [6.734, 6.624, 13.493], [5.735, 0.709, 11.677], [9.252, 0.925, 7.664], [0.346, 1.408, 5.531], [4.467, 4.236, 11.482], [6.62, 9.999, 7.526], [1.799, 3.466, 8.475], [5.679, 4.941, 7.301], [5.818, 0.955, 5.353], [1.019, 8.103, 11.429], [1.825, 1.175, 6.208], [7.112, 0.126, 15.268], [1.164, 7.209, 6.419], [4.845, 2.131, 5.904], [5.746, 4.946, 5.668], [6.015, 3.69, 9.532], [7.174, 2.693, 11.962], [1.703, 10.051, 6.214], [1.842, 1.805, 10.911], [6.915, 0.327, 16.857], [6.395, 6.972, 10.352], [5.144, 6.092, 9.787], [5.318, 7.782, 7.542], [0.31, 5.913, 6.993], [3.46, 8.271, 5.867], [2.968, 2.185, 11.999], [8.858, 8.914, 8.693], [5.643, 9.071, 8.475], [2.397, 8.612, 10.715], [2.117, 8.838, 8.292], [7.311, 4.863, 5.203], [4.976, 3.59, 5.152], [1.847, 2.175, 7.496], [2.095, 8.552, 6.694], [9.227, 7.43, 9.257], [0.373, 9.402, 12.282], [7.665, 0.778, 9.809], [9.296, 1.217, 6.034], [1.338, 7.133, 12.715], [3.339, 4.036, 8.998], [4.357, 10.012, 8.793], [9.771, 6.56, 8.018], [7.91, 6.646, 9.802], [6.4, 3.652, 7.985], [5.002, 7.804, 5.942], [8.697, 2.614, 5.458], [10.393, 7.523, 10.419], [8.28, 0.032, 5.485], [10.119, 0.101, 10.06], [8.583, 0.451, 12.191], [4.372, 2.864, 14.127], [8.884, 0.043, 8.984], [7.292, 1.16, 11.388], [3.647, 9.113, 13.235], [6.719, 10.214, 5.889], [3.318, 1.574, 5.63], [5.481, 2.404, 7.414], [0.611, 1.467, 11.986], [10.093, 0.234, 11.674], [8.514, 4.124, 6.016], [2.34, 0.581, 9.975], [6.064, 8.851, 5.264], [4.631, 4.533, 9.912], [6.405, 6.905, 11.94], [1.253, 4.799, 7.725], [4.689, 8.673, 14.42], [6.321, 2.437, 22.024], [9.171, 9.597, 19.591], [7.786, 2.435, 23.417], [9.39, 5.841, 15.417], [7.96, 3.897, 19.394], [1.068, 5.938, 22.028], [1.069, 9.442, 22.024], [1.071, 2.441, 22.034], [9.044, 9.451, 21.827], [3.832, 7.691, 23.783], [7.25, 9.12, 19.39], [4.459, 4.059, 16.851], [2.119, 9.538, 18.179], [6.638, 4.183, 23.846], [3.796, 9.452, 21.828], [2.429, 0.805, 16.891], [2.464, 1.841, 18.644], [3.831, 4.189, 23.794], [5.208, 7.686, 22.318], [7.791, 5.934, 23.416], [10.38, 4.135, 20.243], [1.394, 7.69, 23.836], [9.047, 2.438, 21.835], [5.202, 0.688, 22.316], [6.211, 0.457, 18.637], [1.715, 0.27, 14.997], [7.178, 7.745, 16.632], [10.452, 0.691, 22.319], [4.66, 0.612, 20.159], [6.248, 7.763, 18.344], [3.55, 9.284, 19.691], [6.644, 7.686, 23.842], [3.587, 5.995, 19.62], [6.305, 4.409, 18.33], [7.791, 9.439, 23.413], [3.888, 2.623, 19.726], [9.821, 8.822, 17.784], [4.896, 9.342, 18.211], [2.541, 5.938, 23.413], [6.318, 9.437, 22.028], [2.539, 2.439, 23.422], [9.078, 4.19, 23.79], [10.391, 5.913, 18.18], [1.387, 0.688, 23.846], [10.377, 0.625, 20.197], [2.61, 4.254, 19.608], [2.414, 6.283, 17.729], [2.259, 5.137, 14.837], [9.078, 0.687, 23.792], [10.101, 7.707, 20.117], [1.838, 2.596, 16.164], [9.145, 5.675, 19.701], [6.635, 0.688, 23.842], [4.306, 1.047, 16.519], [3.829, 0.691, 23.79], [1.39, 4.192, 23.848], [10.456, 7.69, 22.315], [9.358, 2.4, 19.596], [8.847, 7.998, 15.663], [10.455, 4.187, 22.322], [5.072, 4.388, 20.123], [9.045, 5.94, 21.831], [9.083, 7.692, 23.784], [3.798, 5.935, 21.83], [2.54, 9.442, 23.412], [3.796, 2.443, 21.836], [5.203, 4.184, 22.322], [6.937, 1.691, 14.734], [6.32, 5.934, 22.031], [0.961, 7.669, 18.375], [7.369, 6.209, 18.973], [7.992, 7.522, 13.918], [1.284, 3.972, 17.847], [0.526, 5.898, 14.264], [8.527, 9.898, 15.068], [2.314, 7.62, 19.94], [1.974, 2.857, 14.067], [4.884, 7.693, 20.178], [8.366, 3.886, 14.705], [6.893, 5.071, 13.839], [7.984, 0.922, 19.411], [5.857, 9.745, 14.659], [5.61, 2.421, 18.576], [4.992, 6.149, 18.059], [0.01, 4.007, 13.739], [10.122, 2.669, 17.871], [7.031, 3.751, 16.518], [1.938, 8.967, 14.283], [5.343, 7.149, 14.294], [3.856, 6.012, 16.035], [5.097, 2.542, 12.289], [3.54, 8.32, 15.583], [0.569, 7.831, 15.193], [5.392, 2.591, 15.866]]}, "structure_after_r2SCAN": {"cell_angstrom": [10.5, 10.5, 29.0], "elements": "O O O O Si O Si O O O O O Si O O Si Si Si O Si Si O O O Si O Si O O Si O O O Si O O O O O Si Si O O Si O O O O O Si Si O O O O O O Si Si O Si O O O Si Si O O Si O O Si O Hf Hf O O O O O O O O O O O O Hf O O Hf Hf O O O Hf Hf O O Hf O Hf Hf O Hf Hf Hf Hf O O Hf O Hf O O O O O O O O O O Hf O O O O Hf Hf Hf Hf O O O O Hf O Hf O O Hf O O Dy Sn O O Dy O Dy O O O O O O O O Sn O Dy Sn O O Sn", "tags": "0100111100100001010001101111000100100000111011001000101111110001101011012121122222111221122212221112111211211122221211112111212221121222222121111111111111111111111111", "positions_angstrom": [[7.958, 3.794, 7.512], [6.193, 8.53, 9.866], [5.118, 6.359, 5.212], [9.864, 5.05, 5.961], [2.878, 9.624, 9.476], [1.212, 2.935, 9.897], [6.786, 6.518, 13.334], [5.832, 0.843, 11.624], [9.252, 0.925, 7.664], [0.346, 1.408, 5.531], [4.512, 4.314, 11.467], [6.62, 9.999, 7.526], [1.799, 3.466, 8.475], [5.679, 4.941, 7.301], [5.818, 0.955, 5.353], [1.019, 8.067, 11.385], [1.825, 1.175, 6.208], [7.219, -0.03, 15.001], [1.164, 7.209, 6.419], [4.845, 2.131, 5.904], [5.746, 4.946, 5.668], [6.013, 3.69, 9.533], [7.35, 2.762, 11.991], [1.703, 10.051, 6.214], [1.911, 1.795, 10.858], [7.046, 0.209, 16.584], [6.37, 6.963, 10.274], [5.117, 6.104, 9.679], [5.318, 7.782, 7.542], [0.31, 5.913, 6.993], [3.46, 8.271, 5.867], [3.086, 2.192, 11.873], [8.858, 8.914, 8.693], [5.643, 9.071, 8.475], [2.399, 8.602, 10.694], [2.117, 8.838, 8.292], [7.311, 4.863, 5.203], [4.976, 3.59, 5.152], [1.847, 2.175, 7.496], [2.095, 8.552, 6.694], [9.216, 7.424, 9.247], [0.368, 9.34, 12.244], [7.736, 0.817, 9.805], [9.296, 1.217, 6.034], [1.356, 7.07, 12.643], [3.338, 4.026, 8.991], [4.357, 10.012, 8.793], [9.771, 6.56, 8.018], [7.889, 6.633, 9.753], [6.4, 3.652, 7.985], [5.002, 7.804, 5.942], [8.697, 2.614, 5.458], [10.387, 7.487, 10.39], [8.28, 0.032, 5.485], [10.176, 0.086, 10.041], [8.675, 0.5, 12.174], [4.463, 2.881, 14.078], [8.926, 0.04, 8.988], [7.404, 1.228, 11.379], [3.729, 8.935, 13.134], [6.719, 10.214, 5.889], [3.318, 1.574, 5.63], [5.481, 2.404, 7.414], [0.736, 1.403, 11.973], [10.172, 0.207, 11.657], [8.514, 4.124, 6.016], [2.35, 0.577, 9.906], [6.064, 8.851, 5.264], [4.626, 4.555, 9.882], [6.303, 6.867, 11.843], [1.253, 4.799, 7.725], [4.775, 8.495, 14.312], [6.557, 2.236, 21.698], [9.394, 9.394, 19.295], [8.022, 2.233, 23.09], [9.375, 5.695, 15.08], [8.204, 3.699, 19.056], [1.304, 5.736, 21.701], [1.304, 9.24, 21.697], [1.307, 2.239, 21.707], [9.28, 9.249, 21.5], [4.068, 7.49, 23.456], [7.473, 8.91, 19.104], [4.469, 3.774, 16.83], [2.282, 9.35, 17.911], [6.874, 3.981, 23.52], [4.031, 9.25, 21.501], [2.48, 0.641, 16.682], [2.627, 1.65, 18.436], [4.066, 3.988, 23.467], [5.444, 7.484, 21.991], [8.026, 5.733, 23.089], [10.624, 3.936, 19.89], [1.629, 7.489, 23.509], [9.282, 2.237, 21.508], [5.438, 0.486, 21.99], [6.44, 0.224, 18.4], [1.729, 0.056, 14.826], [7.352, 7.611, 16.365], [10.688, 0.489, 21.992], [4.882, 0.422, 19.85], [6.441, 7.562, 18.076], [3.746, 9.086, 19.382], [6.879, 7.484, 23.516], [3.8, 5.796, 19.299], [6.534, 4.235, 18.059], [8.027, 9.238, 23.086], [4.12, 2.44, 19.385], [9.998, 8.634, 17.479], [5.1, 9.141, 17.926], [2.776, 5.736, 23.086], [6.554, 9.235, 21.701], [2.775, 2.237, 23.095], [9.314, 3.988, 23.464], [10.58, 5.709, 17.826], [1.622, 0.486, 23.519], [10.617, 0.415, 19.878], [2.841, 4.064, 19.402], [2.622, 6.026, 17.446], [2.335, 4.95, 14.594], [9.313, 0.485, 23.465], [10.341, 7.495, 19.78], [1.995, 2.445, 15.961], [9.374, 5.478, 19.375], [6.871, 0.486, 23.515], [4.349, 0.784, 16.244], [4.064, 0.489, 23.463], [1.626, 3.99, 23.521], [10.691, 7.489, 21.988], [9.584, 2.182, 19.283], [8.985, 7.861, 15.395], [10.69, 3.986, 21.995], [5.323, 4.183, 19.797], [9.281, 5.739, 21.504], [9.318, 7.49, 23.457], [4.034, 5.734, 21.504], [2.775, 9.241, 23.085], [4.031, 2.241, 21.509], [5.438, 3.982, 21.995], [6.966, 1.523, 14.475], [6.555, 5.732, 21.704], [1.162, 7.467, 18.014], [7.592, 6.013, 18.67], [8.066, 7.416, 13.654], [1.487, 3.79, 17.664], [0.582, 5.696, 14.108], [8.646, 9.764, 14.797], [2.531, 7.41, 19.592], [2.014, 2.723, 13.895], [5.095, 7.484, 19.866], [8.345, 3.635, 14.255], [6.89, 4.947, 13.578], [8.218, 0.704, 19.127], [5.964, 9.55, 14.47], [5.865, 2.185, 18.23], [5.214, 5.96, 17.724], [0.066, 3.822, 13.528], [10.352, 2.404, 17.571], [7.075, 3.631, 16.172], [2.045, 8.738, 14.213], [5.437, 6.977, 14.222], [4.035, 5.691, 15.764], [5.202, 2.647, 12.258], [3.632, 8.103, 15.465], [0.732, 7.579, 15.187], [5.473, 2.355, 15.787]]}, "notes_on_the_results": {"known_limit": "Where our DFT code holds a lanthanide's 4f shell in the core, it uses pslibrary's PAW files with an added f projector. That projector was set by agreement with VASP, so a repeat in VASP isn't wholly independent. "}, "run_times": ["melt and quench of 2 cells with the learned potential PET-MAD, 64 runs (166 atoms): 2,540 to 7,335 s each on 4 vCPUs (AMD EPYC, Intel Xeon).", "r²SCAN relaxation in our DFT code, 127 runs (166 atoms): 110 to 2,167 s each on 16 vCPUs (AMD EPYC, Intel Xeon).", "HSE06 single point in our DFT code, 3 runs (166 atoms): 571 to 743 s each on 16 vCPUs (AMD EPYC)."]}